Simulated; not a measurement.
{"formula": "C13H13ClN2O", "space_group": "P-1", "property": "refractive index and optical absorption", "method": {"name": "r²SCAN+rVV10 by independent particles, moved to HSE06's gap, without excitons, local fields, phonons or spin–orbit coupling", "program": "dft", "known_error": "In our tests on three crystals of molecules or rare-gas atoms the refractive index was 6 to 9% too high, partly because their relaxed cells are denser than the measured ones."}, "notes": ["Local fields, which are strong in a molecule or a molecular ion, would lower the index most along its bonds, and can halve the birefringence, though they hardly changed a carbonate's.", "The onsets rest on HSE06's gap, which is too narrow in such crystals, and leave out excitons, which lower a real edge and so take back much of that error, or reverse it. In our two tests, that gap lay 0.3 and 0.4 eV above the measured edge of absorption.", "Coordinates of k are in the reciprocal axes of the conventional cell."], "caution": "The crystal's structure or ground state is in some doubt; see the notes after the results.", "values": {"refractive_index_at_long_wavelengths": 1.99, "electronic_permittivity": 3.96, "refractive_index_at_589_nm": 2.19, "refractive_index_at_589_nm_by_polarisation": {"at 26° from a": 1.62, "at 51° from c": 2.27, "at 26° from b": 2.58}, "birefringence_at_long_wavelengths": 0.711, "birefringence_at_589_nm": 0.966, "abbe_number": null, "onset_of_direct_absorption_at_1_per_μm_eV": 2.54, "onset_above_band_gap_eV": 0.09, "onset_of_direct_absorption_at_10_per_μm_eV": 2.56, "direct_absorption_at_589_nm_per_μm": 0, "efficiency_of_an_ideal_solar_cell_0.5_μm_thick_by_direct_absorption_percent": 11.1}, "structure": {"cell": {"a": 7.29, "b": 9.248, "c": 9.479, "alpha": 112.89, "beta": 106.2, "gamma": 97.26}, "sites": [["C", "2i", 0.0114, 0.0183, 0.2182], ["C", "2i", 0.0309, 0.8407, 0.7798], ["C", "2i", 0.0416, 0.3047, 0.3678], ["C", "2i", 0.129, 0.0173, 0.3644], ["C", "2i", 0.1562, 0.3077, 0.5112], ["C", "2i", 0.1778, 0.873, 0.3642], ["C", "2i", 0.204, 0.1644, 0.513], ["C", "2i", 0.326, 0.1645, 0.6564], ["C", "2i", 0.3443, 0.7376, 0.5112], ["C", "2i", 0.3738, 0.0251, 0.6557], ["C", "2i", 0.46, 0.738, 0.6501], ["C", "2i", 0.4607, 0.1166, 0.201], ["C", "2i", 0.4966, 0.0223, 0.7997], ["H", "2i", 0.0044, 0.4135, 0.3646], ["H", "2i", 0.0044, 0.7208, 0.1256], ["H", "2i", 0.0469, 0.0921, 0.8967], ["H", "2i", 0.1205, 0.8386, 0.891], ["H", "2i", 0.1636, 0.6334, 0.2129], ["H", "2i", 0.2114, 0.4181, 0.6264], ["H", "2i", 0.2829, 0.5474, 0.9558], ["H", "2i", 0.2856, 0.6278, 0.397], ["H", "2i", 0.386, 0.275, 0.7709], ["H", "2i", 0.3671, 0.1187, 0.0912], ["H", "2i", 0.4432, 0.5996, 0.8963], ["H", "2i", 0.4442, 0.8619, 0.0907], ["H", "2i", 0.4926, 0.6258, 0.6461], ["O", "2i", 0.3112, 0.6078, 0.8967], ["N", "2i", 0.1101, 0.733, 0.2289], ["N", "2i", 0.2983, 0.8785, 0.5087], ["Cl", "2i", 0.2577, 0.4134, 0.1066]], "relaxed_in": "r²SCAN+rVV10", "starting_structure": "a measured one from the Crystallography Open Database"}, "ground_state": {"method": "r²SCAN+rVV10", "program": "dft", "energy_above_hull_meV_per_atom": 169, "magnetic_order": "none"}, "notes_on_the_results": {"notes": ["Every transition is moved up by 0.57 eV, which makes the least direct gap 2.54 eV, as in HSE06. The band gap in HSE06 is 2.45 eV, and without phonons nothing is absorbed between the two.", "The transition across r²SCAN+rVV10's least direct gap, at the zone-boundary point k = (0, 0.5, −0.5), is weak: its Kane energy 2|p|²/m is 0.37 eV, as a mean over polarisations. The first transition at that point whose mean Kane energy is 1 eV or more lies 0.66 eV higher. But absorption is strong just above that gap, so the transition across the least direct gap doesn't describe the edge.", "Some polarisation reaches 1 per μm at 2.54 eV, and at 3.48 eV all of them do, a spread of 0.93 eV. The first polarisation lies at 43° from b and the last at 54° from b, 12° apart.", "Up to 10 eV, the mean ε₂, smoothed by 0.1 eV, has peaks of 1.7 at 2.7 eV, 6.1 at 3.4 eV, 4.5 at 4.8 eV and 2.0 at 7.1 eV.", "The mean index rises by 0.6490 from 656 to 486 nm, for an Abbe number of 1.8, which doesn't count, since the crystal absorbs at or near those wavelengths.", "Sunlight (AM1.5G) offers 6.8 mA/cm² above the band gap of 2.45 eV, of which a film 500 nm thick on a mirror, with no reflection at its front, absorbs 5.6 by direct transitions. With only the radiative loss of a perfect absorber with that gap, a film's efficiency would be 11.1%.", "The remaining notes are on the crystal's structure and ground state.", "In our tests on crystals of molecules, so narrow a gap in r²SCAN+rVV10 was typically 25 to 40% narrower than HSE06's, which may itself be too narrow."]}, "run_times": {"this_property": ["HSE06 single point with band energies (60 atoms, 24 k-points, bands at 4 k-points): 80 s on 32 vCPUs (Intel Xeon).", "r²SCAN+rVV10 single point with independent-particle optics (60 atoms, 36 k-points, 226 bands, k·p interpolation between the k-points): 43 s on 16 vCPUs (Intel Xeon).", "r²SCAN+rVV10 single point with independent-particle optics (60 atoms, 36 k-points, 1 k-point for the optics, 77 empty bands): 49 s on 16 vCPUs (Intel Xeon).", "Together these used 67 vCPU-minutes."]}}